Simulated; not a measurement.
{"formula": "Cr2AlC", "space_group": "P6_3/mmc", "property": "dilute substitutional solute", "of": {"solute": "W"}, "method": {"name": "r²SCAN supercell, relaxed in a fixed cell and corrected for its strain", "program": "dft", "known_error": "In pure non-magnetic metals, plain r²SCAN missed 22 measured heats of solution by 0.13 eV on average and up to 0.5, 32 changes of volume by 0.6 Å³ and up to 3.8, with transition metals' the worst, and 18 bindings with a vacancy by 0.07 eV and up to 0.2, and all three heats at saturation were 0.3 to 0.7 eV too high; no compound was checked; no magnet was checked in this functional."}, "notes": ["Those differ slightly, which adds to the error of any difference between the runs, and can by itself fail a check.", "One atom of W took the place of one of Cr or Al or C in an antiferromagnetic supercell of 96 atoms that repeats every 9.9 Å, and the atoms were relaxed in the fixed cell. Each of three unlike sites was calculated.", "No site between the atoms was calculated. Each relaxation kept its starting symmetry, so a lower form with less would have been missed. Zero-point motion and the entropy of vibrations are left out.", "The remaining notes are on the crystal's structure and ground state.", "r²SCAN can give a metal moments that are too large, or that the real one lacks, and can choose the wrong order."], "caution": "The crystal's structure or ground state is in some doubt; see the notes after the results.", "structure": {"cell": {"a": 2.852, "c": 12.795}, "sites": [["Cr", "4f", "1/3", "2/3", 0.5857], ["Al", "2c", "1/3", "2/3", 0.25], ["C", "2a", 0, 0, 0]], "relaxed_in": "r²SCAN", "starting_structure": "a calculated one from the Materials Project"}, "values": {"replaces": "Cr", "heat_of_solution_from_its_element_eV": 0.2, "chemical_potential_of_the_replaced_atom_for_that_heat_from_its_element_eV": -0.06, "heat_of_solution_at_saturation_eV": 0.55, "change_of_volume_Å3_per_solute_atom": 5.1}, "ground_state": {"method": "r²SCAN", "program": "dft", "energy_above_hull_meV_per_atom": 0, "magnetic_order": "antiferromagnetic"}, "notes_on_the_results": {"notes": ["Its heat of solution on Cr is 0.20 eV, counted from bcc W (space group Im-3m). That is for the growth of the host that favours the solute most, with a chemical potential, counted from the element at 0 K, of −0.06 eV for Cr, in equilibrium with elemental C and solid CrAl (structure by analogy). It would be 1.18 eV on Al and 8.29 eV on C, in the growth that favours each. So those differences aren't site preferences. In a growth in which the host is poorest in Cr, the W prefers the site of Cr to that of Al by 1.09 eV. In a growth in which the host is poorest in Al, the W prefers the site of Cr to that of Al by 0.92 eV. In a growth in which the host is poorest in C, the W prefers the site of Cr to that of Al by 0.97 eV. At saturation the heat on Cr is 0.55 eV, with chemical potentials, counted from the elements at 0 K, of −0.29 eV for W and 0.00 eV for Cr, in equilibrium with solid CrAl (structure by analogy) and solid WC from the Materials Project. That heat depends on how stable solid CrAl really is, for which only a predicted structure was used. The higher that is, the less dissolves.", "Relaxing moves the nearest atoms: 3 C by 0.05 Å outwards on average. By the cell's stress and the host's bulk modulus, each atom of W would swell the crystal by 5.1 Å³, or 45% of a mean atom's volume. The W itself has next to no moment. The cell has a net moment of 0.79 μB.", "The remaining notes are on the crystal's structure and ground state.", "In its magnetic order, a distortion strains the crystal by up to 0.2% and shifts atoms by up to 0.04 Å, which is averaged out in the structure that is given."]}, "run_times": {"this_property": ["Choice of a supercell: 2 s on 16 vCPUs (Intel Xeon).", "r²SCAN single point, 10 runs (spin-polarised): from 21 s (16 atoms, 864 k-points) to 12 min (96 atoms, 144 k-points) on 16 vCPUs (AMD EPYC), summing to 30 min.", "r²SCAN single point (96 atoms, 144 k-points, spin-polarised): 7.7 min on 32 vCPUs (AMD EPYC).", "r²SCAN relaxation in a fixed cell, 6 runs (96 atoms, 16 k-points, spin-polarised): from 2.3 min (6 steps) to 5.2 min (5 steps) on 16 vCPUs (AMD EPYC), summing to 18 min.", "r²SCAN single point (96 atoms, 16 k-points, spin-polarised): 8.0 min on 16 vCPUs (AMD EPYC).", "Together these used 19 vCPU-hours.", "Its runs, timed or not, include those on the perfect crystal, but not any shared ones behind its elements' energies and its competing phases."]}}